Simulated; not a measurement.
{"formula": "Co3O2F4", "space_group": "C2/m", "property": "orbital make-up of the electronic states", "method": {"name": "r²SCAN+U (U = 2.3 eV on Co), with Löwdin's projections of the states", "program": "our DFT code", "known_error": "In our tests on eleven compounds of Cr to Ni, VASP's U, which acts on other orbitals than our DFT code's, gave the d states 1 to 9 points more of the valence edge, in one made the lowest empty state another band's, and moved the d states' centre up by up to 0.4 eV and the anion's p down by up to 0.6 in the five where those were compared, while another choice of orbitals often changes a share by 10 to 60% of itself."}, "notes": ["Our DFT code projects the states on free atoms' orbitals, made orthogonal by Löwdin's method, and our own script averages over energy, so counts and shares are approximate.", "A shell's centre is the mean energy of the middle 80% of its filled states, over all its element's atoms, and its marks are the means around their 10% and 90% points. Its count includes its share of the bonds, so a formally empty shell has one too.", "What a shell has below the lowest energy that is counted, as in the 2s bands of N, O and F, is left out, so its count can be short.", "Energies are from the valence-band top, and states are counted down to −12 eV. A shell may have gaps between its marks, so its centre is a mean and needn't be a level. Weight in a distant band can pull a mark far out, and the centre too.", "The U lowers the filled states of the shell that it acts on and raises the empty ones, so these figures depend on its size.", "The shares of the highest filled and the lowest empty state are means over any states that are degenerate with them. Those within 0.3 eV can differ, since a flatter band nearby can outweigh that state.", "The rest of the states lies in shells that aren't named, such as most elements' outer s, or in no orbital, as between the atoms. Most metals' empty p shells aren't projected on, so their neighbours' counts and shares take in part of that weight.", "The remaining notes are on the crystal's structure and ground state.", "In our tests on five chlorides and bromides, the gap in r²SCAN with a U was up to 1.5 eV too narrow. We have tested no fluoride, whose gap may be several eV too narrow.", "r²SCAN+U can choose the wrong magnetic order, or give one to a crystal that really has none."], "caution": "The crystal's structure or ground state is in some doubt; see the notes after the results.", "structure": {"cell": {"a": 6.212, "b": 6.748, "c": 9.321, "beta": 89.95}, "sites": [["Co", "2a", 0, 0, 0], ["Co", "2d", 0, 0.5, 0.5], ["Co", "4i", -0.002, 0, 0.3418], ["Co", "4i", 0.4655, 0, 0.8333], ["O", "4i", 0.1867, 0, 0.8305], ["O", "4i", 0.2058, 0, 0.4994], ["F", "4g", 0, 0.3061, 0], ["F", "4i", 0.2193, 0, 0.1696], ["F", "8j", 0.0041, 0.3026, 0.3295]], "relaxed_in": "r²SCAN+U (U = 2.3 eV on Co)", "starting_structure": "a calculated one from the Materials Project"}, "values": {"filled_shells": {"Co 3d": {"electrons_per_atom": 6.9, "centre_eV": -4.03, "lower_mark_eV": -7.0, "upper_mark_eV": -0.9}, "O 2p": {"electrons_per_atom": 5.0, "centre_eV": -2.96, "lower_mark_eV": -6.2, "upper_mark_eV": -0.9}, "F 2p": {"electrons_per_atom": 5.7, "centre_eV": -4.75, "lower_mark_eV": -6.9, "upper_mark_eV": -2.7}}, "shares_within_0.3_eV_of_the_valence_band_top_percent": {"Co 3d": 68, "O 2p": 24, "F 2p": 6, "the rest": 1}, "shares_within_0.3_eV_of_the_conduction_band_bottom_percent": {"Co 3d": 62, "O 2p": 34, "F 2p": 2, "the rest": 1}, "shares_of_the_highest_filled_state_percent": {"Co 3d": 46, "O 2p": 42, "F 2p": 11, "the rest": 1}, "shares_of_the_lowest_empty_state_percent": {"Co 3d": 68, "O 2p": 30, "F 2p": 1, "the rest": 1}, "other_spins_edge_below_the_valence_band_top_eV": 0.13, "other_spins_edge_above_the_conduction_band_bottom_eV": 0.87, "top_and_bottom_have_opposite_spins": true}, "ground_state": {"method": "r²SCAN+U", "program": "our DFT code", "energy_above_hull_meV_per_atom": 97, "magnetic_order": "ferrimagnetic", "kind_of_order_is_decided_in_this_method": false}, "notes_on_the_results": {"notes": ["The remaining notes are on the crystal's structure and ground state.", "Another structure of this formula, one from the Materials Project in space group Pmn2_1, lies 18 meV per atom below the crystal.", "The electrons with a U may settle in several states, and this is the lowest that a search found in this cell."]}, "run_times": {"this_property": ["Our DFT code, r²SCAN+U single point with density of states (18 atoms, 196 k-points, 864-point k-mesh for the density of states, spin-polarised): 2.2 min on 16 vCPUs (Intel Xeon)."]}}